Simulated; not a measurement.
{"step": "HCHO* → HCO* + H*", "covered_by": "PhEt*, 2 in the cell, or 1.3 a nm²", "abbreviations": {"PhEt": "ethylbenzene, C8H10"}, "face": "Ru(0001)", "about": "Part of a network of reactions for the thermal atomic layer deposition of Ru on itself. The slab was cut from the crystal at rev-vdW-DF2's lattice (a = 2.711, c = 4.276 Å), and is 6.4 Å thick, with its lowest 50% of atoms held. In rev-vdW-DF2's tests of this slab with Cl, CO and an adatom, a finer k-mesh than the energies' moved an energy of adsorption by up to 0.01 eV (0.5%), a wider cell (where the site was the same) by 0.01 eV (0.6%), and more held layers by 0.07 eV (3.3%), where the percentages are of those energies' mean size.", "method": "Plane-wave PAW DFT in our DFT code. rev-vdW-DF2 made the structures and vibrations, from starts that learned potentials proposed, and r²SCAN+rVV10, optB88-vdW and RPBE are single points on those structures. optB88-vdW is close kin to rev-vdW-DF2, so their agreement shows little. RPBE has no dispersion, so it binds large fragments too weakly, to the slab and to each other. A star marks what is adsorbed. Energies are electronic, with no zero-point energy unless they say so. PET-MAD ran with D3 dispersion. The slab is Ru100, with its lowest 50 atoms held, in a cell of 1.59 nm² by 25 Å, with a dipole correction. Its k-mesh is 2×2 shifted for structures and 3×3 shifted for energies, which are extrapolated from a Gaussian smearing of 0.2 eV. Each energy had a search for lower electronic states. rev-vdW-DF2's also tested for a magnet, and the other methods have spin only where it found one. In a bond or a structure the slab's atoms are marked (s) and the layer's (l), and z is from the slab's highest atom under the layer alone. Atoms count as bonded within 1.22 times the sum of their covalent radii plus 0.1 Å, and hollows of different stacking aren't told apart. Wavenumbers are with the slab held still, so by the reduced mass the stretch of a bond to one of its atoms is too low, by up to about half where that atom is much the lighter. The layer is held still too, so the stretch of a heavy atom's bond to one of its light atoms can be several times too low. The layer's copies are spectators, and whatever the equation names is added to them. Every structure has that same count, which stay whole on the slab but are arranged anew, and its energy is taken against the layer alone, as its own search arranged it, which needn't be the lowest way. What is added can squeeze the spectators into the rest of a small cell, which can cost more than on a wide face at this coverage. Only a metal atom that is added, bare or in a complex, may bond to spectators, and not if one of its ligands is their like. Any other bond to one counts as another species, and so as another step. Whether such a layer would form, or last at a process's temperature, isn't tested here. Each reactant and product is at its lowest found, in a cell of its own with the whole layer.", "the_layer_alone_in_rev-vdW-DF2": {"copies_by_their_bonds": {"C to 1 Ru (×5)": 2}}, "search": "The learned potential PET-MAD began 18 scans and 40 guesses with the bonds half made, tried tops in 64 further arrangements of the spectators, and refined the lowest. DFT tried 3 of its lowest paths, and a lower one may exist. Moves between sites, of the spectators too, are taken to be faster than the step.", "known_errors": ["Against 15 barriers of small molecules on Ru, Rh, Ir and NiAl, derived from measurements (three are those of functionals that match molecular beams, one of them RPBE), the mean absolute error was 0.41 eV (46% of the mean size) in rev-vdW-DF2, 0.50 (55%) in r²SCAN+rVV10, 0.35 (39%) in optB88-vdW and 0.16 (18%) in RPBE. On average rev-vdW-DF2 put the 7 from the gas 0.56 eV (77%) too low, the 5 splittings on the surface 0.29 eV (31%) too low and the 3 recombinations 0.28 eV (22%) too high. In rev-vdW-DF2, 29 differences between them of over 0.2 eV (0.87 on average) were 58% off, and 86% had the right sign. So rev-vdW-DF2 missed our pass mark (0.2 eV and 25%, with differences under 50% off and 85% right in sign). RPBE met it. Trends between faces are barely tested. No measured case had a halogen, a precursor or a large ligand, or was on Mo or a silicide.", "That check is of clean faces. Among spectators only two values were checked, water's binding among O on Ru and CO's barrier to burning among O on Rh (with 0.44 of a layer, against the measured 0.5), and the mean absolute error was 0.18 eV (20% of the mean size) in rev-vdW-DF2, 0.33 (37%) in r²SCAN+rVV10, 0.18 (21%) in optB88-vdW and 0.27 (30%) in RPBE. These are too few for a pass.", "A lower arrangement may exist. A fragment that is no step's reactant has seldom had such a start.", "Of 161 random states and tops on covered faces, a search twice as long from another seed found one lower by over 0.1 eV for 29 (18%), by 1.12 eV at most, and only a higher one for 25. It found one for 1 of the 2 that had none.", "In 14 random cases with no spin in the narrower cells, VASP's r²SCAN+rVV10 gave the saddles' heights over their two ends within 0.008 eV of this program's on average (1.0% of their mean size), and 0.04 eV at worst."], "outcome": "The top is a saddle that was converged on DFT's forces, with a negative curvature along its mode. DFT relaxations from its two sides gave the structures before and after it. Those could stop at 0.05 eV/Å, so either may be a shelf and no true minimum.", "top_above_the_reactants_eV": {"covered": {"rev-vdW-DF2": 0.16, "r²SCAN+rVV10": 0.23, "optB88-vdW": 0.11, "RPBE": 0.08, "range": "0.15 eV, 103% of their mean size (0.12 eV without RPBE)"}, "clean": {"rev-vdW-DF2": 0.13, "r²SCAN+rVV10": 0.1, "optB88-vdW": 0.21, "RPBE": 0.14}}, "top_above_the_free_molecule_eV": {"covered": {"rev-vdW-DF2": -1.32, "r²SCAN+rVV10": -1.55, "optB88-vdW": -1.28, "RPBE": -0.43, "range": "1.12 eV, 98% of their mean size (0.27 eV without RPBE)", "signs": "agree"}, "clean": {"rev-vdW-DF2": -1.27, "r²SCAN+rVV10": -1.51, "optB88-vdW": -1.15, "RPBE": -0.45}}, "top_above_the_products_eV": {"covered": {"rev-vdW-DF2": 0.6, "r²SCAN+rVV10": 0.66, "optB88-vdW": 0.58, "RPBE": 0.6, "range": "0.08 eV, 13% of their mean size (0.08 eV without RPBE)"}}, "reaction_energy_eV": {"covered": {"rev-vdW-DF2": -0.44, "r²SCAN+rVV10": -0.44, "optB88-vdW": -0.47, "RPBE": -0.52, "range": "0.08 eV, 17% of their mean size (0.03 eV without RPBE)", "signs": "agree"}}, "rise_of_the_top_from_the_clean_face_eV": {"rev-vdW-DF2": -0.06, "r²SCAN+rVV10": -0.04, "optB88-vdW": -0.12, "RPBE": 0.02, "range": "0.14 eV, of values near zero (0.08 eV without RPBE)", "signs": "too near zero to tell"}, "rates": {"about": "By transition-state theory, at kT/h over the highest in free energy of the top and the two sides, with no tunnelling, diffusion or count of equivalent paths. Where two fragments meet, a constant is per site, and is to be multiplied by both coverages. The adsorbate's atoms vibrate harmonically on a rigid slab, with imaginary modes and those under 50 cm⁻¹ raised to that, which understates the entropy of what is loosely bound. They leave out the layer's own vibrations and the entropy of its arrangements.", "°C": [200, 300, 400], "forward": {"rev-vdW-DF2_zero_point_change_to_the_top_eV": -0.07, "rev-vdW-DF2_prefactor_over_the_top_at_300_°C_per_s": "6.4e+12", "log10_rate_constant_per_s": {"rev-vdW-DF2": [11.7, 12.0, 12.1], "r²SCAN+rVV10": [11.1, 11.4, 11.7], "optB88-vdW": [12.4, 12.5, 12.6], "RPBE": [12.6, 12.7, 12.7], "range": [1.5, 1.3, 1.0], "range_without_RPBE": [1.3, 1.1, 0.9]}}, "backward": {"rev-vdW-DF2_zero_point_change_to_the_top_eV": -0.01, "rev-vdW-DF2_prefactor_over_the_top_at_300_°C_per_s": "6.2e+12", "log10_rate_constant_per_s": {"rev-vdW-DF2": [6.5, 7.6, 8.4], "r²SCAN+rVV10": [5.8, 7.1, 8.0], "optB88-vdW": [6.7, 7.8, 8.6], "RPBE": [6.4, 7.6, 8.4], "range": [0.9, 0.7, 0.6], "range_without_RPBE": [0.9, 0.7, 0.6]}}, "from_the_gas": {"about": "Of an ideal gas that is trapped at every collision, and then either leaves or takes this step, on 15 sites a nm². It assumes a free way to where the path begins, which may be a ready hole in the layer, so the real chance may be orders of magnitude lower.", "collisions_per_site_and_s_at_10_Pa": [15000.0, 13000.0, 12000.0], "log10_chance_per_collision_if_the_way_in_is_free": {"rev-vdW-DF2": [0.0, 0.0, 0.0], "r²SCAN+rVV10": [0.0, 0.0, 0.0], "optB88-vdW": [0.0, 0.0, 0.0], "RPBE": [0.0, -0.2, -0.5], "range": [0.0, 0.2, 0.5], "range_without_RPBE": [0.0, 0.0, 0.0]}}}, "in_rev-vdW-DF2": {"apart": {"HCHO*": "C to 3 Ru; O to 1 Ru", "HCO*": "C to 1 Ru; O to 1 Ru", "H*": "H to 3 Ru"}, "along_the_path": {"before": {"eV_against_the_top_on_the_structures_mesh": -0.1, "parting_C1–H3_Å": 1.2, "bonded": "C to 2 Ru; H to 1 Ru; O to 1 Ru"}, "top": {"eV_against_the_top_on_the_structures_mesh": 0.0, "parting_C1–H3_Å": 1.54, "bonded": "C to 2 Ru; H to 1 Ru; O to 1 Ru"}, "after": {"eV_against_the_top_on_the_structures_mesh": -0.57, "parting_C1–H3_Å": 2.99, "bonded": "C to 2 Ru; H to 3 Ru; O to 1 Ru"}}, "at_the_top": {"bonds_to_the_slab_Å": {"C1–Ru(s)": [2.17, 2.19], "H3–Ru(s)": [1.68], "O4–Ru(s)": [2.07]}, "own_bonds_Å": {"C1–H2": 1.11, "C1–O4": 1.33}, "bader_charge_e": -0.68, "bader_charges_e": {"C1": 0.39, "H2": 0.04, "H3": -0.07, "O4": -1.04}, "work_function_eV": {"the_layer_alone": 3.92, "with_it": 3.96}, "wavenumbers_cm-1": "694i 169 207 264 370 471 598 884 1127 1203 1808 2866", "to_the_nearest_spectators_Å": ["O4–H(l) 2.43", "O4–H(l) 2.71"], "structure_Å": "C1 0.00 0.00 1.64; H2 -0.24 -0.66 2.50; H3 1.46 -0.48 1.66; O4 -0.06 1.30 1.91; Ru(s) 1.34 -0.46 -0.01; Ru(s) -1.37 -0.48 0.00; Ru(s) -0.02 1.92 -0.07; H(l) -1.65 3.06 2.42; H(l) 0.56 3.87 2.51"}}, "notes": ["Some of the clean face's values are from a cell of another width."], "doubts": ["The barrier to getting through the layer from the gas has no estimate here, and may be what limits this step.", "Some of these results are doubtful; see the notes after them."], "notes_on_the_results": {"doubts": ["In rev-vdW-DF2 1 of 4 starts of HCO* didn't stay as they were. The lowest of those became CO* + H*, 0.97 eV below the given state, which may be short-lived."]}, "run_times": ["a search for a fragment's layers with the learned potential PET-MAD (208 atoms): 3,954 s on 16 vCPUs (AMD EPYC).", "anneals by molecular dynamics, and relaxations with a learned potential, and not DFT (136 atoms): 114 s on one shared H100.", "relaxations with a learned potential, and not DFT (136 atoms): 2 s on one shared H100.", "rev-vdW-DF2 relaxation of a slab in our DFT code, 4 runs (136 atoms): 252 to 344 s each on 16 vCPUs (AMD EPYC).", "rev-vdW-DF2 single point on a slab in our DFT code, with a search for lower electronic states, 3 runs (136 to 140 atoms): 80 to 1,107 s each on 16 vCPUs (AMD EPYC, Intel Xeon).", "a search for a fragment's poses with the learned potential PET-MAD (104 atoms): 192 s on 16 vCPUs (AMD EPYC).", "a search for a step's saddles with the learned potential PET-MAD, 2 runs (104 to 140 atoms): 875 to 1,720 s each on 16 vCPUs (AMD EPYC, Intel Xeon).", "a search for a fragment's poses among spectators with the learned potential PET-MAD (140 atoms): 674 s on 16 vCPUs (AMD EPYC).", "rev-vdW-DF2 search for a saddle and its ends in our DFT code, with the learned potential PET-MAD choosing the steps (140 atoms): 4,322 s on 16 vCPUs (Intel Xeon).", "r²SCAN+rVV10 single point on a slab in our DFT code, with a search for lower electronic states, 2 runs (136 to 140 atoms): 423 to 437 s each on 16 vCPUs (AMD EPYC).", "optB88-vdW single point on a slab in our DFT code, with a search for lower electronic states, 2 runs (136 to 140 atoms): 120 to 163 s each on 16 vCPUs (AMD EPYC).", "RPBE single point on a slab in our DFT code, with a search for lower electronic states, 2 runs (136 to 140 atoms): 97 to 109 s each on 16 vCPUs (AMD EPYC).", "rev-vdW-DF2 force constants of an adsorbate by finite differences in our DFT code (140 atoms): 2,373 s on 16 vCPUs (Intel Xeon)."]}